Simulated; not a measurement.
{"formula": "LiTi2O4", "space_group": "C2/m", "property": "magnetic ground state among collinear orders", "method": {"name": "r²SCAN+U (U = 1.4 eV on Ti)", "program": "dft", "known_error": "On oxides and halides with a U in our tests, it told rightly whether a magnet has a net moment or is an antiferromagnet in 158 of 184, missed measured ordered moments by 0.3 μB on average, and gave an order to 10 of 11 that really have none. Its competing phases and elements may have used any of our builds. Put on one zero, their energies agreed within 0.13 meV per atom in nine of ten, but about one magnetic run in fifty ended in another state."}, "notes": ["The moments are spins alone, and a site's is that within a sphere whose radius is about 0.4 of its atom's shortest bond.", "A label such as Ti1 counts that element's sites, in the structure's order.", "A U can give moments to a compound with one d electron that really has none, as it does the metal SrVO₃, and VO₂, whose ions really pair."], "caution": "Some of these results are doubtful; see the notes after them.", "values": {"magnetic_order": "antiferromagnetic", "kind_of_order_is_decided_in_this_method": true, "net_moment_μB_per_formula_unit": 0.0, "site_moments_μB": {"Ti1": [0.49, -0.49]}, "list_of_orders": [{"order": "the ground state's order (spins opposed in half of the Ti1–Ti1 pairs at 3.35 Å, all at 4.01 Å, half at 4.58 Å, none at 5.44 Å and all at 6.46 Å)", "energy_meV_per_magnetic_atom": -57}, {"order": "spins opposed in half of the Ti1–Ti1 pairs at 3.35 Å, all at 4.01 Å, half at 4.58 Å, all at 5.44 Å and all at 6.46 Å", "energy_meV_per_magnetic_atom": -57}, {"order": "spins opposed in half of the Ti1–Ti1 pairs at 3.35 Å, all at 4.01 Å, half at 4.58 Å, all at 5.44 Å and none at 6.46 Å", "energy_meV_per_magnetic_atom": -57}, {"order": "spins opposed in half of the Ti1–Ti1 pairs at 3.35 Å, all at 4.01 Å, half at 4.58 Å, none at 5.44 Å and none at 6.46 Å", "energy_meV_per_magnetic_atom": -57}, {"order": "parallel spins", "energy_meV_per_magnetic_atom": 0}]}, "structure": {"cell": {"a": 12.029, "b": 4.004, "c": 6.531, "beta": 106.14}, "sites": [["Li", "4i", 0.0609, 0, 0.3549], ["Ti", "4i", 0.2877, 0, 0.7138], ["Ti", "4i", 0.3912, 0, 0.2906], ["O", "4i", 0.1118, 0, 0.6736], ["O", "4i", 0.234, 0, 0.3528], ["O", "4i", 0.352, 0, 1.004], ["O", "4i", 0.4423, 0, 0.6419]], "relaxed_in": "r²SCAN+U (U = 1.4 eV on Ti)", "starting_structure": "a calculated one from the Materials Project"}, "ground_state": {"method": "r²SCAN+U", "program": "dft", "energy_above_hull_meV_per_atom": 39}, "notes_on_the_results": {"notes": ["By their coarse meshes of k-points, the list's energies can be several meV off.", "Another structure of this formula, one from the Materials Project in space group Imma, lies 39 meV per atom below the crystal.", "Spins are opposed in half of the Ti1–Ti1 pairs at 3.35 Å and in all at 4.00 Å. The spins form alternating (1 1 −1) layers, 3.4 Å apart. The pairs that O bridges at over 140° are Ti–O–Ti at 4.00 Å (155°), all opposed.", "This is the lowest state found from 13 collinear starts. The list's distances and energies, per magnetic atom, are from rougher runs with fewer k-points, on the structure relaxed from parallel spins. With the two compared states relaxed and with the full k-points, this state lies 66 meV per magnetic atom below parallel spins. The list leaves out further states, from −3.0 up. The atoms that count as magnetic here are half of the Ti."]}}